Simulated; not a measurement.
{"formula": "AgAu2", "space_group": "Cmcm", "property": "orbital make-up of the electronic states", "method": {"name": "r²SCAN, with Löwdin's projections of the states", "program": "our DFT code", "known_error": "In our tests on 61 crystals, our DFT code and VASP agreed within 0.05 eV on a centre and 1 point on a share nine times in ten, but another choice of orbitals often changes a share by 10 to 60% of itself, and typically moves a centre by 0.1 eV, or by 0.3 for an early metal's d and 0.7 for a metal's p."}, "notes": ["Our DFT code projects the states on free atoms' orbitals, made orthogonal by Löwdin's method, and our own script averages over energy, so counts and shares are approximate.", "A shell's centre is the mean energy of the middle 80% of its filled states, over all its element's atoms, and its marks are the means around their 10% and 90% points. Its count includes its share of the bonds, so a formally empty shell has one too.", "Energies are from the Fermi level, and states are counted down to −12 eV. A shell may have gaps between its marks, so its centre is a mean and needn't be a level. Weight in a distant band can pull a mark far out, and the centre too.", "Densities of states are of both spins, and are converged to about 5%, except beside narrow peaks and in dips. Those at the Fermi level are averaged over about 0.1 eV, so beside a steep edge they take in its tail.", "These states are calculated without spin–orbit coupling, which would split Au 5d."], "caution": "Some of these results are doubtful; see the notes after them.", "structure": {"cell": {"a": 4.113, "b": 12.348, "c": 4.117}, "sites": [["Ag", "4c", 0, 0.0834, 0.25], ["Au", "4c", 0, 0.4177, 0.25], ["Au", "4c", 0, 0.7493, 0.25]], "relaxed_in": "r²SCAN", "starting_structure": "a calculated one from the Alexandria database"}, "values": {"filled_shells": {"Ag 4d": {"electrons_per_atom": 9.9, "centre_eV": -4.61, "lower_mark_eV": -6.3, "upper_mark_eV": -2.9}, "Au 5d": {"electrons_per_atom": 9.8, "centre_eV": -4.29, "lower_mark_eV": -6.3, "upper_mark_eV": -2.5}}, "states_at_the_fermi_level_per_eV_per_atom": 0.25, "mean_states_per_eV_per_atom_in_ranges_from_the_fermi_level": {"−1.5 to 0 eV": 0.25, "−0.3 to 0 eV": 0.26, "0 to 0.3 eV": 0.27, "0 to 1.5 eV": 0.26}, "shares_at_the_fermi_level_percent": {"Au 5d": 20, "Ag 4d": 6, "the rest": 74}, "states_at_the_fermi_level_per_eV_per_atom_of_its_element": {"Ag 4d": 0.044, "Au 5d": 0.074}}, "ground_state": {"method": "r²SCAN", "program": "our DFT code", "energy_above_hull_meV_per_atom": 3, "magnetic_order": "none"}, "notes_on_the_results": {"notes": ["Within 1.5 eV of the Fermi level the density of states, per eV and atom and averaged over about 0.1 eV, is highest (0.28) at −0.05 eV. Within 1.5 eV of the Fermi level it is lowest (0.22) at −0.40 eV.", "The rest of the states lies in shells that aren't named, such as most elements' outer s, or in no orbital, as between the atoms. At the Fermi level it is so large that the named shells are a poor description. Most metals' empty p shells aren't projected on, so their neighbours' counts and shares take in part of that weight."]}, "run_times": {"this_property": ["Our DFT code, r²SCAN single point with density of states (6 atoms, 9×9×9 k-mesh, 4,624-point k-mesh for the density of states): 21 s on 16 vCPUs (AMD EPYC)."]}}